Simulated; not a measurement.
{"formula": "Y2AgAu3Ga4", "space_group": "P-4m2", "property": "plasma frequency and Fermi velocity", "method": {"name": "r²SCAN", "program": "The DFT code and BoltzTraP2 26.3.1", "known_error": "In our tests on 28 metals, its plasma frequencies missed the measured ones by 13% in the median and were mostly too high, most of all in the magnets Fe and FeSn, at 1.7 and 2.6 times the measured."}, "notes": ["BoltzTraP2 interpolated the bands from 693 irreducible k-points. The sums over the Fermi surface are at 300 K, without spin–orbit coupling. The plasma frequency is Drude's, unscreened. All electrons are taken to have one mean free path λ, which isn't calculated. Correlations that make electrons heavier are left out."], "structure": {"cell": {"a": 4.252, "c": 10.808}, "sites": [["Y", "2g", 0, 0.5, 0.2488], ["Ag", "1a", 0, 0, 0], ["Au", "1b", 0.5, 0.5, 0], ["Au", "2g", 0, 0.5, 0.6351], ["Ga", "1c", 0.5, 0.5, 0.5], ["Ga", "1d", 0, 0, 0.5], ["Ga", "2g", 0, 0.5, 0.8632]], "relaxed_in": "r²SCAN", "starting_structure": "a calculated one from the Alexandria database"}, "values": {"plasma_frequency_eV": 5.49, "rms_fermi_velocity_1e5_m_per_s": 7.36, "resistivity_times_mean_free_path_1e-16_ohm_m2": 12.6, "lowest_plasma_frequency_eV": 5.08, "highest_plasma_frequency_eV": 5.69, "resistivity_times_mean_free_path_along_best_axis_1e-16_ohm_m2": 11.5, "resistivity_times_mean_free_path_along_worst_axis_1e-16_ohm_m2": 15.6}, "ground_state": {"method": "r²SCAN", "program": "dft", "energy_above_hull_meV_per_atom": 19, "magnetic_order": "none"}, "notes_on_the_results": {"notes": ["The plasma frequency is 5.69 eV in the ab plane and 5.08 along c, with a root mean square of 5.49. On their own k-mesh, these sums have 0.42 states per eV and atom at the Fermi level.", "The resistivity times λ is 11.5 × 10⁻¹⁶ Ω m² in the ab plane and 15.6 along c, with a harmonic mean of 12.6."]}, "run_times": {"this_property": ["r²SCAN single point with band energies (10 atoms, 256 k-points, bands at 50 k-points): 29 s on 4 vCPUs (AMD EPYC).", "r²SCAN single point with band energies, 6 runs (10 atoms, 256 k-points): from 14 s (bands at 112 k-points) to 41 s (bands at 320 k-points) on 16 vCPUs (AMD EPYC), summing to 2.8 min.", "BoltzTraP2, band interpolation and Boltzmann transport, 4 runs (10 atoms, 7 bands): from 7 s (50 irreducible k-points) to 9 s (693 irreducible k-points) on 4 vCPUs (AMD EPYC), summing to 31 s.", "Together these used 48 vCPU-minutes."]}}